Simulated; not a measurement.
{"formula": "NpO2(SeO3)", "space_group": "P2_1/m", "property": "one free layer's structure and bands, and the energy to peel it off the crystal", "method": {"name": "r²SCAN+rVV10, with HSE06 for the gap that is marked so", "program": "dft", "known_error": "Layers with moments or a Hubbard U are all but untested against measurement, and in our tests of r²SCAN+rVV10 on others its exfoliation energies lay within the wide scatter of measurements for three crystals and 35% under the one measurement for a fourth, the gaps of 11 monolayers were on average a fifth narrower than tunnelling spectra give on a substrate (which itself narrows them), and the ionisation energies of three dichalcogenides were within 0.15 eV of the usual values on a substrate, so that with the narrow gaps their affinities came out 0.4 to 0.6 eV too large, while wide-gap BN's ionisation energy was 1.5 eV too small. Those tests were all without HSE06."}, "notes": ["Energies are for each Å² that the layer has in the crystal.", "The gap is called direct or indirect in the zone of the layer's magnetic cell.", "X lies along the layer's a, and Y along its b.", "The f electrons may fill other orbitals in each run in HSE06 or with spin–orbit coupling, which isn't checked, so those gaps are less sure.", "The layer's other figures leave out spin–orbit coupling.", "The free layer keeps the order of spins that it has within the crystal, and no other was tried.", "The shortest contact between the crystal's layers is O–O.", "The layer was relaxed with about 14 Å of vacuum between its images, keeping its symmetry, and wasn't tested for distortions or unstable vibrations. Its cell is converged to about 0.3% by its stress, with any steps made between relaxations in fixed cells.", "The space group and the ground state are the bulk crystal's, as are the sizes of the errors in the later notes, though their warnings about the method hold for the layer too.", "The remaining notes are on the crystal's structure and ground state.", "A partly filled 5f shell has several states in r²SCAN, and a calculation can end in one that is up to 0.1 eV per atom above the lowest, with another gap and another ranking of the magnetic orders.", "The ground state's moments on neptunium are the spins alone, without the orbital moments that spin–orbit coupling brings. The real moments on neptunium, and their order, may be quite different, or they may vanish.", "r²SCAN puts the filled 5f levels of neptunium too high and the empty ones too low, so the real gap may be much wider than r²SCAN's, as it was by 1.5 to 2 eV in our tests of three dioxides.", "With spin–orbit coupling a gap in r²SCAN+rVV10 is usually too narrow, so it needn't be nearer the real one than the gap without.", "r²SCAN+rVV10 can choose the wrong magnetic order, or give one to a crystal that really has none."], "caution": "Some of these results are doubtful; see the notes after them.", "structure": {"free_layer": {"layer_group_in_its_standard_setting": "p2_1/m11", "cell": {"a": 8.509, "b": 9.451, "gamma": 90.0}, "columns": ["element", "x", "y", "height_Å", "moment_within_its_sphere_μB"], "atoms": [["Np", 0.0, 0.0, 0.0, -0.77], ["Np", 0.0, 0.5, 0.0, -0.77], ["Np", 0.5, 0.0, 0.0, 0.77], ["Np", 0.5, 0.5, 0.0, 0.77], ["Se", 0.2124, 0.25, -1.61, 0.0], ["Se", 0.7124, 0.25, -1.61, 0.0], ["Se", 0.2876, 0.75, 1.61, 0.0], ["Se", 0.7876, 0.75, 1.61, 0.0], ["O", 0.0032, 0.5782, -1.573, 0.04], ["O", 0.0032, 0.9218, -1.573, 0.04], ["O", 0.5032, 0.5782, -1.573, -0.04], ["O", 0.5032, 0.9218, -1.573, -0.04], ["O", 0.0187, 0.25, -1.158, 0.0], ["O", 0.5187, 0.25, -1.158, 0.0], ["O", 0.2569, 0.109, -0.624, 0.0], ["O", 0.2569, 0.391, -0.624, 0.0], ["O", 0.7569, 0.109, -0.624, 0.0], ["O", 0.7569, 0.391, -0.624, 0.0], ["O", 0.2431, 0.609, 0.624, 0.0], ["O", 0.2431, 0.891, 0.624, 0.0], ["O", 0.7431, 0.609, 0.624, 0.0], ["O", 0.7431, 0.891, 0.624, 0.0], ["O", 0.4813, 0.75, 1.158, 0.0], ["O", 0.9813, 0.75, 1.158, 0.0], ["O", 0.4968, 0.0782, 1.573, -0.04], ["O", 0.4968, 0.4218, 1.573, -0.04], ["O", 0.9968, 0.0782, 1.573, 0.04], ["O", 0.9968, 0.4218, 1.573, 0.04]], "relaxed_in": "r²SCAN+rVV10"}, "bulk_crystal": {"cell": {"a": 4.201, "b": 9.259, "c": 5.26, "beta": 91.66}, "sites": [["Np", "2a", 0, 0, 0], ["Se", "2e", 0.4097, 0.25, 0.6718], ["O", "2e", 0.029, 0.25, 0.7792], ["O", "4f", -0.005, 0.596, 0.7136], ["O", "4f", 0.4902, 0.6036, 0.1428]], "relaxed_in": "r²SCAN+rVV10", "starting_structure": "a measured one from the Crystallography Open Database"}}, "values": {"exfoliation_energy_meV_per_Å2": 25.7, "exfoliation_energy_meV_per_atom": 71, "layer_band_gap_eV": 0.96, "layer_gap_is_direct": null, "layer_least_direct_gap_eV": 0.96, "layer_least_direct_gap_at": "X", "layer_band_gap_hse06_eV": 3.54, "layer_band_gap_with_spin_orbit_eV": 0.63, "layer_ionisation_energy_eV": 6.67, "layer_electron_affinity_eV": 5.71, "layer_magnetic_order": "antiferromagnetic", "layer_thickness_between_outermost_nuclei_Å": 3.22, "layer_strain_when_freed_percent": {"least": 1.3, "greatest": 2.1}, "layer_spacing_in_the_crystal_Å": 5.26, "shortest_contact_between_layers_Å": 2.87}, "ground_state": {"method": "r²SCAN+rVV10", "program": "dft", "energy_above_hull_meV_per_atom": 0, "magnetic_order": "antiferromagnetic", "kind_of_order_is_decided_in_this_method": false}, "notes_on_the_results": {"notes": ["The layer's gap comes out indirect, with its valence top at Γ and its conduction bottom at X, but by under 0.1 eV, too little for the method to settle.", "In HSE06, by the DFT code, at the same positions and without spin–orbit coupling, the layer's gap is 3.54 eV. The crystal's gap in HSE06 is 3.42 eV.", "In the DFT code's r²SCAN+rVV10, the layer's gap is 0.63 eV with spin–orbit coupling and 0.96 eV without. The run with the coupling was started with the spins along the layer's normal.", "The cell given is the layer's magnetic one, with 2 times the area of its chemical cell.", "The layer keeps about the crystal's gap, which suggests that its f electrons fill the same orbitals. If they don't, the exfoliation energy may be far off.", "The remaining notes are on the crystal's structure and ground state.", "One compound that might be among its lowest competing phases, Np₃O₄(SeO₃)₃ (from the Materials Project, space group Pbca, with 152 atoms in its primitive cell), went uncalculated, so the energy above the hull may be too low.", "The magnetic order is undecided, since the lowest states are too close to rank with confidence.", "The gap depends on the order: in r²SCAN+rVV10 and on the same k-points, another state, with a net moment of 1.0 μB per formula unit, has a gap that is 0.10 eV narrower."]}, "run_times": {"this_property": ["r²SCAN+rVV10 single point, 10 runs (28 atoms, spin-polarised): from 87 s (112 k-points) to 3.9 min (16 k-points, cell with vacuum) on 16 vCPUs (AMD EPYC), summing to 25 min.", "r²SCAN+rVV10 relaxation in a fixed cell, 5 runs (28 atoms, 16 k-points, spin-polarised, cell with vacuum): from 6.8 min (5 steps) to 13 min (9 steps) on 16 vCPUs (AMD EPYC), summing to 50 min.", "r²SCAN+rVV10 single point with band energies, 5 runs (28 atoms, spin-polarised, cell with vacuum): from 2.4 min (8 k-points, bands at 14 k-points) to 6.1 min (16 k-points, bands at 36 k-points) on 16 vCPUs (AMD EPYC), summing to 21 min.", "HSE06 single point with band energies, 2 runs (28 atoms, 4 k-points, bands at 1 k-point, spin-polarised, cell with vacuum): 28 to 35 min each on 32 vCPUs (AMD EPYC).", "HSE06 single point with band energies, 2 runs (28 atoms, 20 k-points, bands at 5 k-points, spin-polarised): 15 min each on 16 vCPUs (AMD EPYC).", "PBEsol+U single point, 4 runs (28 atoms, spin-polarised): from 14 s (8 k-points) to 92 s (4 k-points, cell with vacuum) on 4 vCPUs (AMD EPYC), summing to 2.9 min.", "PBEsol+U search for the lowest filling of the orbitals, 2 runs (28 atoms, spin-polarised, light settings): 4.0 min (4 k-points, cell with vacuum) and 4.5 min (8 k-points) on 4 vCPUs (AMD EPYC).", "HSE06 single point with band energies, with its SCF unconverged (28 atoms, 20 k-points, bands at 5 k-points, spin-polarised): 2.0 min on 16 vCPUs (AMD EPYC).", "r²SCAN+rVV10+SOC single point with band energies, 2 runs (28 atoms, 8 k-points, cell with vacuum): 18 min (bands at 14 k-points) and 25 min (with a search for the band edges over many further k-points) on 16 vCPUs (AMD EPYC).", "Together these used 80 vCPU-hours."]}}